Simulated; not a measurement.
{"formula": "BaMg2Bi2", "space_group": "P-3m1", "property": "point defect", "of": {"defect": "interstitial Ba"}, "method": {"name": "HSE06 supercell at one k-point, with the atoms held where r²SCAN+rVV10 left them after a search in PBEsol, and corrected for its size", "program": "VASP 6.6.1, with our DFT code for the band gap and the permittivities, and pydefect 0.10.1 for the correction", "known_error": "This sort of defect wasn't checked systematically, but donors' levels deeper than 0.1 eV were 0.3 eV from measured ones on average, and anion vacancies' 0.5 eV."}, "notes": ["Charges from +2 to 0 were calculated, in a supercell of 50 atoms whose images lie 11.8 Å apart. There, at one mean-value k-point, away from Γ, VASP relaxed eight defect structures with PBEsol, and then, with r²SCAN+rVV10, the best at each charge that the defect held. A relaxation stops, often at its first step in the second functional, once it is predicted to gain under 4 meV more in the first or 8 meV in the second, and that gain is counted. One that runs out of steps may have up to 50 meV left. The size correction (after Kumagai and Oba) uses a static permittivity of 15.5 to 17.2 by axis.", "Only its likeliest places were calculated, so a lower one may have been missed. Only the nearest neighbours are listed, so longer bonds may be left out.", "A shallow level's depth isn't the hybrid's own, since the model takes its mass and permittivity from the study in r²SCAN.", "The remaining notes are on the crystal's structure and ground state.", "The ground state's two gaps alone don't show whether spin–orbit coupling has inverted the bands.", "Without spin–orbit coupling, the gap in r²SCAN+rVV10 of a compound of Pb, Bi or Po can be far wider than the real one, as it is in PbTe and Bi₂Te₃.", "With spin–orbit coupling a gap in r²SCAN+rVV10 is usually too narrow, unless the bands are inverted, so it needn't be nearer the real one than the gap without."], "caution": "Some of these results are doubtful; see the notes after them.", "structure": {"cell": {"a": 4.864, "c": 8.247}, "sites": [["Ba", "1a", 0, 0, 0], ["Mg", "2d", "1/3", "2/3", 0.3778], ["Bi", "2d", "1/3", "2/3", 0.7357]], "relaxed_in": "r²SCAN+rVV10", "starting_structure": "a measured one from the Crystallography Open Database"}, "values": {"host_band_gap_eV": 1.12, "stable_charges": [2, 1, 0], "further_charges_may_be_stable": true, "transition_levels": [{"charges": "+2/+1", "above_valence_band_eV": 1.1, "below_conduction_band_eV": 0.02, "kind": "shallow donor"}, {"charges": "+1/0", "above_valence_band_eV": 1.12, "below_conduction_band_eV": 0.0, "kind": "shallow donor"}]}, "ground_state": {"method": "r²SCAN+rVV10", "program": "our DFT code", "energy_above_hull_meV_per_atom": 0, "magnetic_order": "none"}, "notes_on_the_results": {"notes": ["VASP then ran HSE06 on two of the defect's structures and on the perfect cell, with the atoms held. Those are the states that were stable in r²SCAN or might become so, and the hybrid hasn't tested any other charge. The valence-band top is the perfect cell's highest level, moved by r²SCAN's step from its k-point to the true top, and the gap of 1.1 eV is HSE06's by our DFT code. These values leave out spin–orbit coupling, which narrows the ground state's gap by 0.59 eV.", "As the Fermi level rises through the gap, the defect's charge goes from +2 to +1, then 0. (+2/+1) is shallow: no deeper state of its electron was found, and a hydrogen-like model with a calculated band mass of 0.1 free-electron masses binds it by roughly 0.021 eV. (+1/0) is shallow: no deeper state of its electron was found, and a hydrogen-like model with a calculated band mass of 0.1 free-electron masses binds it by under 0.01 eV. No negative state was found to be stable in the gap.", "Counting from the valence-band top, the study from r²SCAN+rVV10's energies, in the same gap, has (+2/+1) shallow, about 0.021 eV from the conduction-band bottom by a hydrogen-like model; (+1/0) shallow, under 0.01 eV from the conduction-band bottom by a hydrogen-like model.", "At a charge of +2, it has 6 Mg at 3.29 Å, 6 Bi at 3.45 Å and 2 Ba at 4.19 Å.", "In HSE06 some of the charge is in a band at a charge of +1, so that state is left out.", "No run was made at a negative charge, since the search stops where PBEsol shows no level of the defect's own for more electrons, so such a state isn't ruled out.", "These further numbers aren't settled. A state at a charge of +1 isn't counted, since some of the charge is in a band. If it is counted, then by HSE06's own states, at +2 and +1, (+2/+1) lies 0.24 eV below the conduction-band bottom. The energy of so spread an electron depends on the cell. At its one k-point, the perfect crystal's lowest empty level lies 0.28 eV above the conduction-band bottom, and the electron gains up to 0.08 eV by exchange with itself."]}, "run_times": {"this_property": ["Our DFT code, r²SCAN single point, 2 runs (5 atoms): 4 s (75 k-points) and 6 s (288 k-points) on 4 vCPUs (AMD EPYC).", "Our DFT code, r²SCAN single point with band energies, 4 runs (5 atoms): from 5 s (75 k-points, bands at 12 k-points) to 8 s (75 k-points, bands at 68 k-points) on 4 vCPUs (AMD EPYC), summing to 26 s.", "Our DFT code, HSE06 single point with band energies (5 atoms, 144 k-points, bands at 2 k-points): 38 s on 16 vCPUs (AMD EPYC).", "Our DFT code, r²SCAN DFPT Γ-point phonons, permittivity and Born charges with their ground state (5 atoms, 196 k-points, 847-point k-mesh for the density and further k-points of its own for the field's response): 57 s on 16 vCPUs (AMD EPYC).", "pydefect, finite-size charge corrections, 9 runs: 2 s each on 4 vCPUs, summing to 18 s.", "Its runs, timed or not, include those on the perfect crystal, and the semilocal search for the defect's structures."]}}